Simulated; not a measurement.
{"formula": "Ba2Mn2OSe2F2", "space_group": "I4/mmm", "property": "barrier to an ion's migration", "of": {"ion": "Ba", "charge": 2, "mechanism": "vacancy", "path": "the easiest"}, "method": {"name": "r²SCAN in a supercell, on paths from nudged elastic bands in the learned potential PET-OMat", "program": "The DFT code, with UPET 0.3.1 and ASE 3.30 for the paths", "known_error": ""}, "notes": ["The barrier is the least energy, above the lowest form of one isolated vacancy, at which the hops that were found join into an endless path. The energy to make the vacancy, its binding to other defects, and zero-point motion are left out.", "The supercell has 81 atoms and repeats every 12.7 Å, with the crystal's lattice held. The vacancy is made by removing Ba²⁺, against a uniform background charge, so no polaron goes with it.", "The potential's own figures and the size corrections come from structures that the learned potential PET-OMat relaxed and DFT didn't. The potential was trained on PBE, and has no notion of charge.", "Each energy has its own size correction, for the strain between the defect and its periodic copies, which the potential finds in a cell of 324 atoms. By a sum over point charges, the charge's interaction with its copies makes the barrier too high by about 0.7 eV divided by the static permittivity, which wasn't calculated.", "The search follows a limited number of forms and hops, and can miss a lower path.", "Fixed settings of the search for hops, unless a run says otherwise: BFGS relaxes the defect's forms to 0.015 eV/Å or for 150 steps, whichever comes first. Each hop is first relaxed halfway along, in up to 5 of the roomiest ways past the atoms in between. Only hops that may bear on a barrier, and a few more, get a band, by one of those ways. Another way gets one only if its middle lies below that band's top, so a lower way can be missed. A band starts with 5 to 9 images between its ends, and has springs of 1 eV/Å² and the improved tangent. FIRE moves it to 0.3 eV/Å or for 25 steps, and then, with its top image climbing and looser limits for the others, to 0.04 eV/Å or for 80 steps. A band that passes a resting place is split there. A top image that hasn't settled is then moved on its own, by BFGS. A hop is given up if its ends relax to other places, if over 0.12 eV/Å is left on its top image, or if an atom jumps over 2.2 Å between images. In a larger cell BFGS relaxes each form and saddle to 0.01 eV/Å or for 110 steps, with a saddle kept from moving along its unstable mode, or along its band if none is found. It counts as lost there if its fastest atom's distance to one of its 4 nearest neighbours changes by over 0.3 Å. Any band still running 120 minutes into the search is stopped, and so is any relaxation at 180 minutes.", "Fixed settings of the denser bands in PET-OMat: up to 12 hops that still have no saddle, and may decide the easiest path or the barrier that was asked for, get such bands from two starts, and keep the lower. Those have 7 to 35 images between their ends, whatever number the run has set, and springs of 5 eV/Å². FIRE moves them whole for up to 250 steps, and only then do their top images climb, by BFGS. They are given up 220 minutes into the search, and in this potential the search's other two limits on time are 180 minutes longer than usual.", "Fixed settings of DFT's correction of a hop: it takes up to 10 quasi-Newton steps, which start from the potential's force constants and move no atom over 0.2 Å. They end once the next is predicted to change the energy by under 0.02 eV, or 0.06 after the last that is allowed, and that change is added. A saddle whose first forces reach 0.15 eV/Å (rms) is also tested by a step off it, if any step is left.", "The remaining notes are on the crystal's structure and ground state.", "r²SCAN can choose the wrong magnetic order, or give one to a crystal that really has none."], "caution": "Some of these results are doubtful; see the notes after them.", "structure": {"cell": {"a": 4.239, "c": 19.886}, "sites": [["Ba", "4e", 0, 0, 0.1715], ["Mn", "4c", 0, 0.5, 0], ["O", "2a", 0, 0, 0], ["Se", "4e", 0, 0, 0.4073], ["F", "4d", 0, 0.5, 0.25]], "relaxed_in": "r²SCAN", "starting_structure": "a calculated one from the Materials Project"}, "values": {"barrier_eV": 1.71, "path_crosses_the_crystal": "in the ab plane", "hops_calculated_in_DFT": [{"between": "two Ba sites", "length_Å": 4.24, "direction": "along a", "saddle_above_the_lowest_form_eV": 1.71}], "neighbours_of_the_moving_ion": {"at_the_limiting_saddle": "1 F at 2.32 Å, 4 more F at 2.99 Å and 2 Se at 3.07 Å", "nearest_other_atom_there": "Ba at 3.84 Å", "nearest_F_when_it_is_on_its_lattice_site": "4 at 2.63 Å"}, "size_correction_in_the_barrier_eV": -0.15, "by_the_learned_potential_alone": {"barrier_eV": 1.49, "energies_along_the_limiting_hop_without_size_correction_eV": [0.0, 0.26, 0.87, 1.44, 1.64, 1.45, 0.92, 0.3, 0.0], "limiting_hop_bows_by_Å": 0.4}}, "ground_state": {"method": "r²SCAN", "program": "dft", "energy_above_hull_meV_per_atom": 0, "magnetic_order": "antiferromagnetic"}, "notes_on_the_results": {"notes": ["The supercell's net moment is 0.0 μB with the vacancy at rest, and 0.0 at the saddle. Each was started from one pattern of spins, and other states of the spins or orbitals, which weren't searched, could shift the barrier.", "On the potential's vacancy and saddle, r²SCAN found forces of 0.11 eV/Å (rms). Relaxing them in r²SCAN moved atoms by up to 0.09 Å. That took 1 step for the vacancy and 1 step for the saddle.", "Of 3 candidate hops, the potential has a finished band for 2. With no correction for the cell's size, it has the limiting hop's top at 1.64 eV. The lowest hop that this calculation left to the potential is one of 4.33 Å, with its top at 1.96 eV. Those with no finished band include one of 6.00 Å along ⟨110⟩, whose roughly relaxed middle lies at 4.98 eV.", "No barrier is given for all three directions, since Ba's sites don't join up in all three directions by hops of up to 6.3 Å, the longest that the search follows.", "To the potential this lattice is squeezed, with a mean pressure of 3.6 GPa, which can shift its own values. PET-OMat learned the oxides and fluorides of Mn with a Hubbard U. PET-OMat takes no spins as input, and learned mostly from parallel ones.", "In the supercell the potential has 1.64 eV for the saddle that limits its own easiest path, and on the same structures, with no atom moved, a second potential, MACE-MPA-0, has 1.15 eV.", "The remaining notes are on the crystal's structure and ground state.", "Without a U, the gap in r²SCAN of a compound with moments on an open d shell can be several times too narrow."]}, "run_times": {"this_property": ["The learned potential PET-OMat, relaxations and nudged elastic bands for a vacancy's hops, then single points of the smaller cell in MACE-MPA-0 (80 atoms, at least 2 paths, minima and saddles relaxed again with 323 atoms): 3.3 min on 16 vCPUs (AMD EPYC).", "The learned potential PET-OMat, finite-difference Hessian to precondition DFT's steps, 2 runs (80 atoms): 53 to 58 s each on 4 vCPUs (AMD EPYC).", "r²SCAN single point, 4 runs (80 atoms, 1 k-point, spin-polarised, charged cell): 26 to 40 s each on 16 vCPUs (AMD EPYC), summing to 2.0 min.", "Together these used 92 vCPU-minutes."]}}